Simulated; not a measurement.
{"formula": "Ca2Pt2Al3", "space_group": "C2/m", "property": "relaxed structure and formation energy", "method": {"name": "r²SCAN", "program": "dft", "known_error": "On alloys and other crystals with few anions or none in our tests, it missed measured formation enthalpies by 0.05 eV per atom and volumes by 1.5% on average. Its competing phases and elements may have used any of our builds. Put on one zero, their energies agreed within 0.13 meV per atom in nine of ten, but about one magnetic run in fifty ended in another state."}, "notes": ["A learned potential took the relaxation's first steps, and DFT finished it. No distortion of lower symmetry was looked for, except any that an order of spins or orbitals brings, so the crystal may be unstable against one.", "The values with spin–orbit coupling rest on a further run, with no atom moved. All the others leave it out.", "The hull is built from a list of measured and predicted phases of these elements, in the same method. Most of those were relaxed by a learned potential and then loosely by DFT, which in a few left the potential's cell as it was.", "In our tests the cohesive energies of 22 transition metals missed by 0.4 eV per atom on average, and a compound carries its elements' errors in proportion.", "The states at the Fermi level are averaged over about 0.1 eV.", "A label such as Al1 counts that element's sites, in the structure's order.", "The formation energy is relative to fcc Ca, fcc Pt and fcc Al.", "Our list of phases has no other structure of this formula, so none was compared."], "structure": {"cell": {"a": 10.672, "b": 4.158, "c": 7.207, "beta": 117.89}, "sites": [["Ca", "4i", 0.3578, 0, 0.2279], ["Pt", "4i", 0.3711, 0, 0.791], ["Al", "2a", 0, 0, 0], ["Al", "4i", 0.1501, 0, 0.4385]], "relaxed_in": "r²SCAN", "before_relaxation": {"source": "a calculated one from the Alexandria database", "space_group": "C2/m", "cell": {"a": 10.653, "b": 4.181, "c": 7.228, "beta": 117.43}, "sites": [["Ca", "4i", 0.3574, 0, 0.227], ["Pt", "4i", 0.3699, 0, 0.7897], ["Al", "2a", 0, 0, 0], ["Al", "4i", 0.1474, 0, 0.4385]]}}, "values": {"formation_energy_eV_per_atom": -0.966, "energy_above_hull_meV_per_atom": 10, "cohesive_energy_eV_per_atom": 4.72, "band_gap_eV": 0.0, "states_at_fermi_level_per_eV_per_atom": 0.32, "unenhanced_sommerfeld_coefficient_mJ_per_K2_per_mol_of_atoms": 0.76, "density_g_per_cm3": 6.48, "volume_Å3_per_atom": 20.19, "magnetic_order": "none", "formation_energy_with_spin_orbit_eV_per_atom": -0.957, "band_gap_with_spin_orbit_eV": 0.0, "states_at_fermi_level_with_spin_orbit_per_eV_per_atom": 0.32, "dimensions_of_bonding": 3, "is_polar": false, "nearest_neighbours_Å": {"Pt–Al": 2.53, "Ca–Pt": 2.96}, "neighbours": {"Ca": "4 Pt (1 at 2.96, 2 at 3.16 and 1 at 3.22 Å), 8 Al at 3.21 to 3.45 Å and 3 Ca (2 at 3.65 and 1 at 3.67 Å)", "Pt": "5 Al (1 at 2.53, 2 at 2.56 and 2 at 2.60 Å), 4 Ca (1 at 2.96, 2 at 3.16 and 1 at 3.22 Å) and 1 Pt at 2.98 Å", "Al1": "4 Pt at 2.56 Å, 2 Al at 2.80 Å and 6 Ca (2 at 3.38 and 4 at 3.41 Å) [distorted icosahedron]", "Al2": "3 Pt (1 at 2.53 and 2 at 2.60 Å), 3 Al (1 at 2.80 and 2 at 2.81 Å) and 5 Ca (2 at 3.21, 1 at 3.22 and 2 at 3.45 Å)"}, "lowest_mixture_of_other_formulas": [{"formula": "CaPtAl2", "space_group": "Cmcm", "share_of_atoms": 0.571, "formation_energy_eV_per_atom": -0.933, "structure_is_by_analogy": true}, {"formula": "CaPtAl", "space_group": "Pnma", "share_of_atoms": 0.429, "formation_energy_eV_per_atom": -1.034, "structure_is_from": "the Materials Project"}], "energy_above_that_mixture_meV_per_atom": 10}, "notes_on_the_results": {"notes": ["The relaxed crystal is itself among the listed phases, one from Alexandria.", "No moments survive from a start with parallel spins."]}, "run_times": {"relaxation_and_ground_state": ["The learned potential PET-MAD, first guess at the structure, which DFT may not use (7 atoms): 11 s on 4 vCPUs (Intel Xeon).", "r²SCAN single point, 3 runs (7 atoms): from 10 s (240 k-points, light settings) to 15 s (240 k-points, spin-polarised, light settings) on 4 vCPUs (AMD EPYC), summing to 36 s.", "r²SCAN single point (7 atoms, 672 k-points): 8 s on 16 vCPUs (AMD EPYC).", "r²SCAN relaxation (7 atoms, 288 k-points, 5 steps): 11 s on 16 vCPUs (AMD EPYC).", "r²SCAN single point with band energies (7 atoms, 300 k-points, bands at 418 k-points): 9 s on 16 vCPUs (AMD EPYC).", "r²SCAN single point with density of states (7 atoms, 144 k-points, 1,152-point k-mesh for the density of states): 10 s on 16 vCPUs (AMD EPYC).", "r²SCAN+SOC single point with density of states (7 atoms, 144 k-points, 1,152-point k-mesh for the density of states): 27 s on 16 vCPUs (AMD EPYC).", "Together these used 20 vCPU-minutes."]}}